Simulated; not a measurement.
{"formula": "IrO2", "space_group": "Pa-3", "property": "a calculation that gave no result", "of": {"calculation": "the phonons' Boltzmann equation", "settings": {"functional": "r2SCAN", "temperature": 300, "grain": 100}}, "method": {"name": "the phonons' Boltzmann equation, for the crystal as relaxed in r²SCAN", "program": "dft"}, "notes": ["The remaining notes are on the crystal's structure and ground state.", "A real form can lie above another if it is made at high pressure or temperature. DFT can also misrank two forms, as r²SCAN puts rutile above anatase, and hcp Co above bcc.", "Without a U, r²SCAN can turn an insulating oxide or halide with moments into a metal.", "r²SCAN can give a metal moments that are too large, or that the real one lacks, and can choose the wrong order."], "caution": "The crystal's structure or ground state is in some doubt; see the notes after the results.", "structure": {"cell": {"a": 4.884}, "sites": [["Ir", "4a", 0, 0, 0], ["O", "8c", 0.3494, 0.3494, 0.3494]], "relaxed_in": "r²SCAN", "starting_structure": "a calculated one from the Materials Project"}, "ground_state": {"method": "r²SCAN", "program": "dft", "energy_above_hull_meV_per_atom": 82, "magnetic_order": "ferromagnetic"}, "notes_on_the_results": {"notes": ["The conductivity isn't settled, since in 2 of the first 2 pairs of displaced supercells the electrons settled with other magnetic moments than the crystal's at rest. The supercells have other k-points and another smearing than the ground state, which can change a metal's moments too.", "The remaining notes are on the crystal's structure and ground state.", "The crystal lies 82 meV per atom above another structure of this formula, a measured one (COD 2101854) in space group P4_2/mnm.", "Spin–orbit coupling takes the ground state's density of states at the Fermi level from 0.48 to 0.60 per eV per atom."]}, "run_times": {"this_calculation": ["Drawing of randomly displaced supercells: 1 s on 4 vCPUs (AMD EPYC).", "r²SCAN single point, 4 runs (spin-polarised): from 34 s (36 atoms, 48 k-points) to 70 s (60 atoms, 36 k-points) on 16 vCPUs (AMD EPYC), summing to 3.5 min.", "Together these used 56 vCPU-minutes."]}}